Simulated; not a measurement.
{"formula": "Yb2Ti2O7", "space_group": "Fd-3m", "property": "relaxed structure and ground state", "method": {"name": "optB88-vdW", "program": "VASP 6.6.1", "in_general": "The crystal is relaxed with density functional theory in VASP, a plane-wave PAW code, using optB88-vdW, a nonlocal van der Waals functional, with spin. DFT starts from a learned potential's guess (PET-MAD or PET-OMat) where that lies near the starting structure, and from the starting structure too where the guess goes far. A few collinear magnetic orders are tried wherever a moment survives, and the relaxation keeps the starting symmetry unless such an order lowers it. All this is at 0 K, for perfectly ordered crystals, without zero-point energy, spin–orbit coupling or a Hubbard U. VASP gives the energies, forces and stresses, and our own optimiser moves the atoms and the cell, with the stress corrected for the finite cutoff.", "caveats": ["The ground state's runs didn't search the filling of the open d or f shell, so a state of lower energy, perhaps with a gap, may have been missed."]}, "notes": ["Yb's 4f electrons are in the valence. Functionals often place such levels poorly, and we haven't tested optB88-vdW on them."], "values": {"volume_Å3_per_atom": 11.65, "density_g_per_cm3": 7.18, "formation_energy_eV_per_atom": -3.345, "band_gap_eV": 0.0, "magnetic_order": "ferromagnetic", "net_spin_moment_μB_per_formula_unit": 2.0, "largest_atomic_spin_moment_μB": 0.77}, "structure": {"origin_choice": 2, "cell": {"a": 10.084}, "sites": [["Yb", "16c", 0, 0, 0], ["Ti", "16d", 0.5, 0.5, 0.5], ["O", "8a", 0.125, 0.125, 0.125], ["O", "48f", 0.4197, 0.125, 0.125]], "relaxed_in": "optB88-vdW", "starting_structure": "a measured one from the Crystallography Open Database", "before_relaxation": {"space_group": "Fd-3m", "origin_choice": 2, "cell": {"a": 10.034}, "sites": [["Yb", "16c", 0, 0, 0], ["Ti", "16d", 0.5, 0.5, 0.5], ["O", "8a", 0.125, 0.125, 0.125], ["O", "48f", 0.419, 0.125, 0.125]]}}, "measured": ["Measured at 293 K: a = 10.034 Å (Uno et al., Journal of the Ceramic Society of Japan 126, 341, 2018; COD 1549366). The relaxed volume is 1.5% larger. In the measured cell, the relaxed fractional coordinates put every atom within 0.01 Å of its measured place."], "notes_on_the_results": {"notes": ["Relaxed Yb₂Ti₂O₇: space group Fd-3m, 22 atoms in the primitive cell, 11.65 Å³ per atom, 7.18 g/cm³", "Neighbours: Yb has 8 O (2 at 2.18 and 6 at 2.47 Å, the nearest two 180° apart). Ti has 6 O at 1.96 Å [TiO₆ octahedron, angles 83 to 97°]. O1 has 4 Yb at 2.18 Å. O2 has 2 Ti at 1.96 Å (131° apart) and 2 Yb at 2.47 Å. The shortest Yb–Yb distance is 3.57 Å, Yb–Ti 3.57 Å and Ti–Ti 3.57 Å.", "Formation energy: −3.345 eV per atom, from fcc Yb (space group Fm-3m), hcp Ti (space group P6_3/mmc) and O₂ molecules.", "Magnetism: undecided, since the lowest states are too close to rank with confidence. The results here are for one of them, which is ferromagnetic, with a net moment of 2.00 μB per formula unit (μ₀M = 0.182 T). The moments within atomic spheres, whose radii are about 0.4 of each atom's shortest bond and so grow with it, are Yb 0.77, O1 0.11, O2 0.06 μB.", "This is the lowest state found from 14 collinear starts. On the structure relaxed from parallel spins, rougher runs with fewer k-points give the states these energies in meV per Yb, by the share of Yb–Yb pairs that are opposed: parallel, 0; 1/3 at 3.56 Å and 2/3 at 6.17 Å, +4.1; 2/3 at 3.56 Å and 1/3 at 6.17 Å, +5.4; 2/3 at 3.56 Å and 2/3 at 6.17 Å, +6.0. The list leaves out the state without moments, which lies at +159.", "Band gap (optB88-vdW): none, or under 0.05 eV, as the valence and conduction bands touch or nearly do. The density of states at the Fermi level, averaged over about 0.1 eV, is 0.73 per eV per atom. Its spin polarisation is 100%, in favour of the minority spin. It is a half-metal: the majority spin has a gap of 2.75 eV, with the Fermi level 0.24 eV above the gap's lower edge."]}, "run_times": {"this_calculation": ["VASP, optB88-vdW single point, 17 runs: from 2.6 min to 84 min (both of those: 22 atoms, 4×4×4 k-mesh, spin-polarised, light settings) on 32 vCPUs, summing to 7.3 h.", "The learned potential PET-OMat, finite-difference Hessian to precondition DFT's relaxation, 2 runs (22 atoms): 9 to 11 s each on 4 vCPUs (Intel Xeon).", "VASP, optB88-vdW relaxation, 2 runs (22 atoms, spin-polarised): 20 min (4×4×4 k-mesh, 5 steps) and 63 min (6×6×6 k-mesh, 4 steps) on 32 vCPUs (Intel Xeon).", "VASP, optB88-vdW single point with band energies (22 atoms, 6×6×6 k-mesh, bands at 38 k-points, spin-polarised): 40 min on 32 vCPUs (Intel Xeon).", "Together these used 300 vCPU-hours."]}}